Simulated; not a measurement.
{"formula": "TlCaPS4", "space_group": "P2_1/m", "property": "effective masses", "method": {"name": "r²SCAN+rVV10 without spin–orbit coupling or phonons, as the bare bands' conductivity masses, averaged over each edge's carriers at 300 K", "program": "The DFT code and BoltzTraP2 26.3.1", "known_error": "In our tests against HSE06 with spin–orbit coupling, r²SCAN's mean masses were 8% off for the electrons of 12 semiconductors and 13% off for the holes of nine, which were mostly too light."}, "notes": ["A carrier's mass is the harmonic mean over directions.", "The distance to the next band is the least at one k-point, among the states within 0.1 eV of the edge.", "Spin–orbit coupling on its heavy atoms can change the masses markedly.", "Coordinates of k are in the reciprocal axes of the conventional cell.", "The remaining notes are on the crystal's structure and ground state.", "The gap in r²SCAN+rVV10 is typically 20 to 30% too narrow, by our tests."], "structure": {"cell": {"a": 6.442, "b": 6.535, "c": 8.452, "beta": 107.7}, "sites": [["Tl", "2e", 0.2328, 0.25, 0.4302], ["Ca", "2e", 0.2625, 0.25, 0.9482], ["P", "2e", 0.7072, 0.25, 0.8136], ["S", "2e", 0.8875, 0.25, 0.0588], ["S", "2e", 0.8961, 0.25, 0.66], ["S", "4f", 0.4976, 0.5019, 0.2296]], "relaxed_in": "r²SCAN+rVV10", "starting_structure": "a calculated one from the Alexandria database"}, "values": {"electron_mass_mₑ": 0.64, "electron_masses_by_direction_mₑ": {"normal to the ab plane": 0.48, "along a": 0.74, "along b": 0.81}, "electron_density_of_states_mass_mₑ": 0.65, "effective_density_of_conduction_states_at_300_K_per_cm3": 1.3e+19, "conduction_bottom_at": "Γ", "distance_to_the_next_conduction_band_eV": 0.51, "hole_mass_mₑ": 1.5, "hole_masses_by_direction_mₑ": {"along b": 0.61, "at 7° from the normal to the ab plane": 3.9, "at 7° from a": 6.1}, "hole_density_of_states_mass_mₑ": 3.7, "effective_density_of_valence_states_at_300_K_per_cm3": 1.8e+20, "valence_top_at": "near k = (0.16, 0, −0.01)", "distance_to_the_next_valence_band_eV": 0.1}, "ground_state": {"method": "r²SCAN+rVV10", "program": "dft", "energy_above_hull_meV_per_atom": 0, "magnetic_order": "none"}, "run_times": {"this_property": ["r²SCAN+rVV10 single point with band energies, 6 runs (14 atoms, 30 k-points): from 13 s (bands at 65 k-points) to 37 s (bands at 320 k-points) on 16 vCPUs (Intel Xeon), summing to 2.2 min.", "r²SCAN+rVV10 single point with band energies (14 atoms, 30 k-points, bands at 1 k-point): 15 s on 4 vCPUs (Intel Xeon).", "BoltzTraP2, band interpolation and Boltzmann transport (14 atoms, 7 bands, 626 irreducible k-points): 17 s on 4 vCPUs (AMD EPYC).", "Together these used 37 vCPU-minutes."]}}